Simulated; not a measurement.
{"formula": "V2MnB2", "space_group": "P4/mbm", "property": "orbital make-up of the electronic states", "method": {"name": "r²SCAN, with Löwdin's projections of the states", "program": "our DFT code", "known_error": "In our tests on 61 crystals, our DFT code and VASP agreed within 0.05 eV on a centre and 1 point on a share nine times in ten, but another choice of orbitals often changes a share by 10 to 60% of itself, and typically moves a centre by 0.1 eV, or by 0.3 for an early metal's d and 0.7 for a metal's p."}, "notes": ["Our DFT code projects the states on free atoms' orbitals, made orthogonal by Löwdin's method, and our own script averages over energy, so counts and shares are approximate.", "A shell's centre is the mean energy of the middle 80% of its filled states, over all its element's atoms, and its marks are the means around their 10% and 90% points. Its count includes its share of the bonds, so a formally empty shell has one too.", "Energies are from the Fermi level, and states are counted down to −12 eV, or −17 for V 3d and B 2p. A shell may have gaps between its marks, so its centre is a mean and needn't be a level. Weight in a distant band can pull a mark far out, and the centre too.", "Densities of states are of both spins, and are converged to about 5%, except beside narrow peaks and in dips. Those at the Fermi level are averaged over about 0.1 eV, so beside a steep edge they take in its tail.", "The rest of the states lies in shells that aren't named, such as most elements' outer s, or in no orbital, as between the atoms. Most metals' empty p shells aren't projected on, so their neighbours' counts and shares take in part of that weight."], "values": {"filled_shells": {"V 3d": {"electrons_per_atom": 3.9, "centre_eV": -2.96, "lower_mark_eV": -6.2, "upper_mark_eV": -0.8}, "Mn 3d": {"electrons_per_atom": 5.8, "centre_eV": -2.54, "lower_mark_eV": -4.7, "upper_mark_eV": -1.0}, "B 2p": {"electrons_per_atom": 2.7, "centre_eV": -4.37, "lower_mark_eV": -7.9, "upper_mark_eV": -2.2}}, "states_at_the_fermi_level_per_eV_per_atom": 0.57, "mean_states_per_eV_per_atom_in_ranges_from_the_fermi_level": {"−1.5 to 0 eV": 0.35, "−0.3 to 0 eV": 0.48, "0 to 0.3 eV": 0.68, "0 to 1.5 eV": 0.91}, "shares_at_the_fermi_level_percent": {"V 3d": 65, "Mn 3d": 27, "B 2p": 5, "the rest": 3}, "states_at_the_fermi_level_per_eV_per_atom_of_its_element": {"V 3d": 0.92, "Mn 3d": 0.77, "B 2p": 0.077}}, "structure": {"cell": {"a": 5.539, "c": 3.005}, "sites": [["V", "4g", 0.1769, 0.6769, 0], ["Mn", "2b", 0, 0, 0.5], ["B", "4h", 0.3854, 0.8854, 0.5]], "relaxed_in": "r²SCAN", "starting_structure": "a calculated one from the Alexandria database"}, "ground_state": {"method": "r²SCAN", "program": "our DFT code", "energy_above_hull_meV_per_atom": 47, "magnetic_order": "none"}, "notes_on_the_results": {"notes": ["Within 1.5 eV of the Fermi level the density of states, per eV and atom and averaged over about 0.1 eV, is highest (1.34) at +0.70 eV. It stays above half of that from +0.12 to +1.38 eV. Within 1.5 eV of the Fermi level it is lowest (0.15) at −0.50 eV."]}, "run_times": {"this_property": ["Our DFT code, r²SCAN single point with density of states (10 atoms, 588 k-points, 3,168-point k-mesh for the density of states): 15 s on 16 vCPUs (AMD EPYC)."]}}